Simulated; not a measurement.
{"formula": "SrPbTe2", "space_group": "P4/mmm", "property": "effective masses", "method": {"name": "r²SCAN+rVV10 without spin–orbit coupling or phonons, as the bare bands' conductivity masses, averaged over each edge's carriers at 300 K", "program": "The DFT code and BoltzTraP2 26.3.1", "known_error": "In our tests on two lead chalcogenides, of whose gaps spin–orbit coupling takes much, masses without it were about four times the measured ones or more."}, "notes": ["A carrier's mass is the harmonic mean over directions.", "The distance to the next band is the least at one k-point, among the states within 0.1 eV of the edge.", "The remaining notes are on the crystal's structure and ground state.", "Without spin–orbit coupling, the gap in r²SCAN+rVV10 of a compound of Pb, Bi or Po can be far wider than the real one, as it is in PbTe and Bi₂Te₃.", "With spin–orbit coupling a gap in r²SCAN+rVV10 is usually too narrow, so it needn't be nearer the real one than the gap without."], "caution": "Some of these results are doubtful; see the notes after them.", "structure": {"cell": {"a": 4.653, "c": 6.588}, "sites": [["Sr", "1a", 0, 0, 0], ["Pb", "1d", 0.5, 0.5, 0.5], ["Te", "1b", 0, 0, 0.5], ["Te", "1c", 0.5, 0.5, 0]], "relaxed_in": "r²SCAN+rVV10", "starting_structure": "a calculated one from the Open Quantum Materials Database"}, "values": {"electron_mass_mₑ": 0.18, "electron_masses_by_direction_mₑ": {"in the ab plane": 0.13, "along c": 0.67}, "electron_density_of_states_mass_mₑ": 0.36, "effective_density_of_conduction_states_at_300_K_per_cm3": 5.5e+18, "conduction_bottom_at": "R", "distance_to_the_next_conduction_band_eV": 0.07, "hole_mass_mₑ": 0.25, "hole_masses_by_direction_mₑ": {"in the ab plane": 0.21, "along c": 0.38}, "hole_density_of_states_mass_mₑ": 0.72, "effective_density_of_valence_states_at_300_K_per_cm3": 1.5e+19, "valence_top_at": "R", "distance_to_the_next_valence_band_eV": 0.49}, "ground_state": {"method": "r²SCAN+rVV10", "program": "dft", "energy_above_hull_meV_per_atom": 8, "magnetic_order": "none"}, "notes_on_the_results": {"notes": ["Spin–orbit coupling, which is left out, takes much of HSE06's gap, so the real masses may be far from these, and even several times lighter."]}, "run_times": {"this_property": ["r²SCAN+rVV10 single point with band energies, 4 runs (4 atoms, 64 k-points): from 6 s (bands at 50 k-points) to 13 s (bands at 226 k-points) on 4 vCPUs, summing to 36 s.", "r²SCAN+rVV10 single point with band energies, 2 runs (4 atoms, 64 k-points, bands at 320 k-points): 5 to 7 s each on 16 vCPUs.", "BoltzTraP2, band interpolation and Boltzmann transport (4 atoms, 6 bands, 759 irreducible k-points): 27 s on 4 vCPUs (Intel Xeon).", "Together these used 7.4 vCPU-minutes."]}}